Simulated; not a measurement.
{"formula": "Sc2N", "space_group": "I4_1/amd", "property": "band gap", "method": {"name": "HSE06, without phonons or spin–orbit coupling", "program": "dft", "known_error": "In our tests HSE06 left no gap in two magnets that are measured to have one of about 1 eV or more."}, "notes": ["The calculation keeps the crystal's symmetry, so it could miss a gap that needs orbitals or charges to order, or atoms to pair."], "caution": "The crystal's structure or ground state is in some doubt; see the notes after the results.", "values": {"band_gap_eV": 0.0, "sizes_of_the_largest_moments_within_atomic_spheres_μB": {"Sc": 0.18}}, "structure": {"origin_choice": 2, "cell": {"a": 4.47, "c": 9.592}, "sites": [["Sc", "8e", 0, 0.25, 0.107], ["N", "4a", 0, 0.75, 0.125]], "relaxed_in": "r²SCAN", "starting_structure": "a calculated one from the Alexandria database"}, "ground_state": {"method": "r²SCAN", "program": "dft", "energy_above_hull_meV_per_atom": 68, "band_gap_eV": 0.0, "magnetic_order": "ferromagnetic"}, "notes_on_the_results": {"notes": ["It isn't counted as a half-metal in HSE06: the minority spin has a gap of 0.17 eV, but the Fermi level lies at or beyond its upper edge.", "The remaining notes are on the crystal's structure and ground state.", "Another structure of this formula, one from OQMD in space group R-3m, lies 19 meV per atom below the crystal.", "DFT often gives a metal weak moments that the real one lacks, so this one's may not be real."]}, "run_times": {"this_property": ["HSE06 single point with band energies (6 atoms, 147 k-points, bands at 8 k-points, spin-polarised): 27 s on 16 vCPUs (AMD EPYC)."]}}